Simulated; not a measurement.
{"material": "amorphous SiO₂/largely crystalline HfO₂ with an oxide layer of 75% B and 25% Lu", "family": "dipole layers between amorphous silica and largely crystalline hafnia", "design": {"dopant": "Lu", "codopant": "B", "share": 75}, "added_cations_1e14_per_cm2": {"B": 5.44, "Lu": 1.81}, "method": "Learned potentials made this structure. NEP89 quenched the two films, and PET-MAD relaxed them, and then, with every mass set to 25 u, melted the middle of the stack at 5000 K, held it at 3200 K for 4.5 ps, cooled it to 1400 K in 9 ps and then to 100 K, and relaxed it. r²SCAN at 500 eV (PAW, Γ point, dipole correction) then relaxed it for up to 12 steps, towards 0.12 eV/Å. Atoms tagged 0 stayed where the potentials put them, and those tagged 2 moved as one body. The undoped stacks' and crystalline oxides' values were calculated beforehand in the DFT code, with the same PAW files. A threshold shift is the vacuum step of a blank, which is the same stack with a layer of HfO₂, less this stack's.", "check_against_measurements": "This method missed its check: for six elements, differences between mean shifts were 0.32 V off, where 0.25 was allowed and predicting no change gives 0.44. That supports a large change's direction, and not its size. The other quantities are unchecked. No measured shift was compared for B. No measured shift was compared for Lu.", "limits": "There is no silicon channel, gate metal or fixed charge, and the layer was put at the interface by hand. The potentials have no explicit long-range electrostatics. PET-MAD's energies favour large dipoles more than r²SCAN's do, so it probably exaggerates differences between layers. The slab's free faces can set its gap. The melt's height is fixed by an assumed volume for each oxide, which the added thickness mostly repeats.", "note": "This is one small glass. Its step scatters from glass to glass by 0.6 to 1.2 V, depending on the layer, so only the mean of many is a prediction. A state's shares are as the DFT code divides it among the atoms, and another division would give other shares.", "zero_of_the_shifts": "The blank only adds HfO₂ to HfO₂, which should shift nothing, yet its vacuum step lies 0.26 ± 0.05 V from that of the stack with no layer, for an unknown cause. So the zero of these shifts is unsure by about that much, and those from the blank were mostly more negative than the measured ones. This layer's mean shift is negative from the blank and positive from the stack with no layer, so the calculation doesn't show which way it moves a threshold.", "threshold_shift_of_all_cells_V": {"mean": -0.133, "standard_error": 0.079, "cells": 128, "mean_from_the_stack_with_no_layer": 0.132}, "r2SCAN": {"vacuum_step_hafnia_less_silica_eV": -2.912, "slab_gap_eV": 3.111, "highest_filled_state_shares": {"O": 0.92, "Si": 0.03, "Hf": 0.0, "Lu": 0.04, "B": 0.01}, "lowest_empty_state_shares": {"O": 0.41, "Si": 0.0, "Hf": 0.59, "Lu": 0.0, "B": 0.0}, "threshold_shift_V": 0.913, "largest_force_left_eV_per_angstrom": 0.108, "dopants": {"B": {"effective_coordination_number": 2.98, "oxygen_bond_angstrom": 1.372, "share_of_its_oxygens_on_Si": 0.41, "share_of_its_oxygens_on_Hf": 0.41}, "Lu": {"effective_coordination_number": 5.05, "oxygen_bond_angstrom": 2.192, "share_of_its_oxygens_on_Si": 0.3, "share_of_its_oxygens_on_Hf": 0.5}}, "Si_O_Si_bridges": 42, "oxygens_on_one_Si": 12, "O_O_bonds": 0}, "HSE06_on_that_structure": {"vacuum_step_hafnia_less_silica_eV": -3.099, "slab_gap_eV": 4.177}, "structure_from_the_learned_potentials": {"cell_angstrom": [10.5, 10.5, 29.0], "elements": "O O O O Si O O Si O O O Si O O Si O O Si O O O O O O O O O O Si O Si O Si O O Si O Si O O O O Si O Si O O Si O O Si Si Si O O Si O O O O O Si Si O Si Si O Si Si Si O O O O O O O O O O O Hf Hf O Hf Hf O O O O O O O O O O O O O Hf O Hf O Hf O O O Hf O O O O Hf O O O O O Hf O Hf O Hf Hf Hf Hf Hf Hf Hf Hf O O O Hf Hf O O Hf O O O Hf O Hf O Lu O B O O O B O Lu O O O O B B B O O B", "tags": "10111101010011110011001101001001100010001001010101010111000000010100100111211111222121211122212122222212121112221111221211211111212212222222111211111111111111111111", "positions_angstrom": [[1.163, 1.961, 10.0], [8.316, 8.392, 5.578], [4.463, 3.586, 11.889], [8.476, 8.986, 10.045], [2.352, 1.418, 14.554], [2.278, 9.55, 18.625], [6.318, 6.711, 5.399], [4.46, 2.001, 12.149], [1.421, 1.264, 5.653], [6.291, 10.137, 10.483], [6.534, 1.057, 6.078], [5.37, 5.598, 6.091], [3.88, 9.422, 10.272], [4.311, 5.13, 9.712], [7.238, 8.996, 11.084], [0.967, 4.138, 11.606], [9.181, 1.003, 5.719], [1.27, 0.757, 8.95], [6.377, 2.027, 15.196], [10.205, 1.925, 12.097], [0.269, 9.429, 5.854], [5.67, 9.144, 5.886], [8.178, 6.286, 12.897], [3.042, 7.475, 8.935], [2.613, 5.385, 7.694], [6.484, 5.006, 11.262], [7.86, 4.992, 8.255], [8.038, 2.604, 7.436], [4.861, 4.989, 11.234], [3.978, 0.631, 5.854], [2.709, 4.539, 6.31], [8.86, 6.001, 10.336], [2.532, 8.61, 9.981], [3.137, 3.019, 6.607], [5.168, 0.045, 8.151], [8.206, 8.943, 8.478], [1.402, 9.737, 9.591], [0.126, 0.5, 6.237], [1.202, 4.577, 5.718], [2.591, 0.856, 8.023], [3.266, 1.83, 13.274], [9.595, 8.329, 7.9], [6.825, 8.054, 6.161], [4.129, 6.209, 12.013], [2.78, 1.459, 6.522], [4.366, 1.386, 10.607], [8.992, 4.563, 5.916], [7.605, 6.174, 11.4], [10.44, 6.802, 5.925], [5.76, 1.299, 12.791], [10.389, 5.257, 6.398], [2.752, 6.956, 12.475], [3.793, 6.082, 8.535], [1.764, 5.734, 13.101], [9.563, 3.554, 9.922], [6.5, 0.82, 14.167], [3.939, 5.173, 5.422], [8.042, 10.459, 7.913], [7.034, 8.044, 7.79], [0.086, 0.824, 7.849], [4.993, 6.322, 7.492], [9.786, 8.22, 6.284], [7.77, 4.099, 6.906], [6.687, 7.488, 11.05], [9.235, 4.966, 9.125], [4.898, 0.062, 9.795], [6.305, 4.276, 6.247], [5.329, 0.082, 6.528], [0.181, 2.903, 10.906], [7.97, 1.132, 6.801], [10.423, 5.112, 8.033], [2.036, 7.788, 11.29], [8.486, 4.299, 16.308], [6.646, 4.956, 14.82], [5.804, 7.184, 23.546], [2.151, 7.221, 16.925], [5.0, 3.57, 19.975], [7.256, 0.166, 19.666], [3.37, 5.719, 18.809], [0.007, 8.158, 17.472], [8.567, 1.932, 21.784], [1.847, 8.929, 23.173], [4.433, 0.18, 22.074], [2.979, 7.724, 13.839], [9.681, 3.682, 22.073], [8.755, 5.623, 14.666], [5.845, 5.427, 21.59], [7.158, 8.238, 18.001], [5.026, 1.726, 17.599], [9.125, 7.888, 19.723], [8.246, 7.178, 23.599], [2.994, 0.18, 23.597], [3.318, 5.43, 21.785], [9.805, 3.373, 19.982], [0.554, 7.182, 23.545], [5.025, 6.733, 15.238], [5.804, 3.68, 23.548], [0.597, 8.928, 21.588], [2.995, 3.68, 23.601], [1.846, 5.43, 23.173], [8.246, 0.179, 23.597], [7.099, 8.929, 23.174], [10.37, 5.576, 18.437], [1.847, 1.928, 23.173], [4.48, 0.336, 19.851], [0.595, 5.43, 21.587], [10.304, 0.232, 19.871], [5.883, 1.71, 19.426], [5.071, 7.359, 19.81], [3.318, 1.931, 21.784], [8.569, 8.929, 21.784], [8.566, 5.431, 21.783], [5.489, 5.327, 19.227], [0.239, 6.482, 15.727], [2.051, 3.488, 19.87], [3.102, 0.435, 15.588], [8.246, 3.681, 23.6], [5.845, 1.922, 21.591], [3.386, 7.784, 18.576], [0.594, 1.921, 21.589], [1.522, 5.347, 19.594], [9.883, 10.184, 12.693], [7.098, 1.928, 23.175], [7.131, 8.809, 19.878], [3.667, 0.298, 17.485], [0.517, 8.927, 19.383], [0.788, 2.056, 19.495], [8.747, 6.983, 17.782], [4.432, 3.681, 22.077], [6.472, 3.505, 16.388], [2.995, 7.179, 23.598], [5.846, 8.928, 21.59], [7.331, 2.816, 18.23], [9.683, 0.181, 22.072], [7.098, 5.43, 23.175], [3.318, 8.93, 21.784], [0.554, 3.682, 23.543], [4.433, 7.182, 22.074], [5.805, 0.181, 23.546], [0.554, 0.18, 23.545], [1.961, 1.526, 17.791], [8.964, 3.97, 18.248], [7.674, 5.541, 18.815], [9.683, 7.18, 22.072], [6.008, 9.953, 14.819], [6.155, 8.315, 15.973], [4.523, 8.932, 17.359], [8.581, 10.229, 13.048], [8.103, 7.155, 15.877], [1.022, 0.845, 13.84], [7.712, 9.284, 12.581], [0.75, 4.812, 12.788], [1.686, 2.576, 15.609], [2.797, 6.109, 15.127], [5.462, 4.891, 17.379], [1.737, 7.372, 19.867], [8.117, 0.708, 13.856], [4.292, 4.547, 14.926], [0.786, 7.288, 16.654], [5.329, 5.421, 14.941], [0.075, 0.859, 12.879], [0.139, 2.811, 17.547], [10.228, 4.654, 13.642], [1.268, 2.325, 16.878]]}, "structure_after_r2SCAN": {"cell_angstrom": [10.5, 10.5, 29.0], "elements": "O O O O Si O O Si O O O Si O O Si O O Si O O O O O O O O O O Si O Si O Si O O Si O Si O O O O Si O Si O O Si O O Si Si Si O O Si O O O O O Si Si O Si Si O Si Si Si O O O O O O O O O O O Hf Hf O Hf Hf O O O O O O O O O O O O O Hf O Hf O Hf O O O Hf O O O O Hf O O O O O Hf O Hf O Hf Hf Hf Hf Hf Hf Hf Hf O O O Hf Hf O O Hf O O O Hf O Hf O Lu O B O O O B O Lu O O O O B B B O O B", "tags": "10111101010011110011001101001001100010001001010101010111000000010100100111211111222121211122212122222212121112221111221211211111212212222222111211111111111111111111", "positions_angstrom": [[1.168, 1.979, 9.986], [8.316, 8.392, 5.578], [4.54, 3.706, 11.891], [8.466, 9.059, 10.05], [2.36, 1.556, 14.357], [2.659, 10.123, 18.425], [6.318, 6.711, 5.399], [4.436, 2.115, 12.027], [1.421, 1.264, 5.653], [6.261, 10.234, 10.496], [6.534, 1.057, 6.078], [5.37, 5.598, 6.091], [3.846, 9.505, 10.275], [4.322, 5.151, 9.716], [7.207, 9.083, 11.059], [1.071, 4.203, 11.582], [9.181, 1.003, 5.719], [1.27, 0.757, 8.95], [6.736, 2.594, 14.872], [10.345, 2.001, 12.154], [0.269, 9.429, 5.854], [5.67, 9.144, 5.886], [8.295, 6.555, 12.718], [3.103, 7.522, 8.88], [2.613, 5.385, 7.694], [6.568, 5.096, 11.214], [7.86, 4.992, 8.255], [8.038, 2.604, 7.436], [4.946, 5.086, 11.204], [3.978, 0.631, 5.854], [2.709, 4.539, 6.31], [8.889, 6.107, 10.234], [2.545, 8.636, 9.917], [3.137, 3.019, 6.607], [5.168, 0.045, 8.151], [8.206, 8.943, 8.478], [1.385, 9.737, 9.569], [0.126, 0.5, 6.237], [1.202, 4.577, 5.718], [2.591, 0.856, 8.023], [3.121, 1.948, 12.992], [9.595, 8.329, 7.9], [6.825, 8.054, 6.161], [4.27, 6.342, 11.973], [2.78, 1.459, 6.522], [4.376, 1.5, 10.503], [8.992, 4.563, 5.916], [7.642, 6.31, 11.277], [10.44, 6.802, 5.925], [5.67, 1.417, 12.784], [10.389, 5.257, 6.398], [2.851, 7.04, 12.373], [3.793, 6.082, 8.535], [1.98, 5.78, 13.062], [9.58, 3.608, 9.998], [6.631, 1.222, 14.073], [3.939, 5.173, 5.422], [8.042, 10.459, 7.913], [7.034, 8.044, 7.79], [0.086, 0.824, 7.849], [4.993, 6.322, 7.492], [9.786, 8.22, 6.284], [7.77, 4.099, 6.906], [6.653, 7.58, 10.959], [9.235, 4.966, 9.125], [4.88, 0.122, 9.767], [6.305, 4.276, 6.247], [5.329, 0.082, 6.528], [0.253, 2.959, 10.92], [7.97, 1.132, 6.801], [10.423, 5.112, 8.033], [2.046, 7.752, 11.182], [8.67, 4.697, 16.119], [6.835, 5.396, 14.629], [6.224, 7.765, 23.331], [2.552, 7.809, 16.774], [5.368, 4.146, 19.766], [7.614, 0.735, 19.423], [3.756, 6.274, 18.629], [0.385, 8.72, 17.268], [8.986, 2.514, 21.569], [2.266, 9.51, 22.958], [4.852, 0.762, 21.858], [3.043, 7.943, 13.656], [10.1, 4.264, 21.858], [8.88, 5.959, 14.476], [6.264, 6.008, 21.375], [7.563, 8.753, 17.788], [5.313, 2.344, 17.35], [9.525, 8.455, 19.512], [8.665, 7.76, 23.384], [3.414, 0.761, 23.382], [3.737, 6.012, 21.57], [10.171, 3.932, 19.766], [0.973, 7.763, 23.33], [5.198, 7.163, 15.036], [6.224, 4.261, 23.333], [1.016, 9.51, 21.372], [3.414, 4.261, 23.385], [2.265, 6.011, 22.957], [8.665, 0.761, 23.382], [7.518, 9.51, 22.959], [10.738, 6.063, 18.192], [2.266, 2.509, 22.958], [4.842, 0.889, 19.645], [1.014, 6.012, 21.371], [10.679, 0.799, 19.676], [6.207, 2.279, 19.219], [5.477, 7.928, 19.635], [3.737, 2.513, 21.569], [8.988, 9.511, 21.568], [8.985, 6.012, 21.568], [5.914, 5.917, 19.057], [0.683, 6.976, 15.608], [2.415, 4.048, 19.625], [3.292, 0.755, 15.404], [8.665, 4.263, 23.385], [6.264, 2.503, 21.376], [3.755, 8.334, 18.419], [1.014, 2.502, 21.374], [1.88, 5.898, 19.354], [9.887, 10.228, 12.597], [7.517, 2.51, 22.96], [7.53, 9.383, 19.645], [4.013, 0.8, 17.225], [0.896, 9.501, 19.164], [1.15, 2.619, 19.274], [9.164, 7.493, 17.574], [4.851, 4.262, 21.862], [6.554, 3.937, 16.223], [3.414, 7.761, 23.383], [6.265, 9.509, 21.375], [7.591, 3.34, 18.068], [10.102, 0.762, 21.856], [7.517, 6.011, 22.96], [3.737, 9.511, 21.568], [0.974, 4.263, 23.327], [4.852, 7.763, 21.859], [6.224, 0.762, 23.331], [0.973, 0.762, 23.33], [2.307, 2.063, 17.556], [9.244, 4.446, 18.016], [8.117, 6.077, 18.68], [10.102, 7.762, 21.856], [6.196, 10.518, 15.022], [6.453, 8.68, 15.83], [4.906, 9.446, 17.229], [8.577, 10.357, 12.907], [8.432, 7.554, 15.687], [1.044, 0.758, 13.858], [7.664, 9.392, 12.568], [0.904, 4.935, 12.738], [1.721, 2.793, 15.308], [2.988, 6.462, 15.074], [6.005, 5.648, 17.207], [2.073, 7.924, 19.657], [8.169, 0.953, 13.582], [4.61, 4.878, 15.124], [1.188, 7.851, 16.486], [5.553, 5.853, 14.877], [0.124, 0.865, 12.859], [0.386, 3.23, 17.332], [10.346, 4.904, 13.563], [1.475, 2.703, 16.638]]}, "run_times": ["melt and quench of 2 cells with the learned potential PET-MAD, 64 runs (164 atoms): 1,990 to 3,538 s each on 4 vCPUs (AMD EPYC, Intel Xeon).", "r²SCAN relaxation, 128 runs (164 atoms): 103 to 1,039 s each on 16 vCPUs (AMD EPYC, Intel Xeon).", "HSE06 single point, 4 runs (164 atoms): 439 to 869 s each on 16 vCPUs (AMD EPYC, Intel Xeon)."]}